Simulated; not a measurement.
{"formula": "V3Ga", "space_group": "Pm-3n", "property": "sound speeds, the Debye temperature, and rough estimates of the thermal conductivity", "method": {"name": "Christoffel's equation for sound, starting from the crystal as relaxed in vdW-DF3-opt2", "program": "VASP 6.6.1", "run_in": "vdW-DF3-opt2", "by_quantity": ["Debye temperature, longitudinal speed of sound, transverse speed of sound: vdW-DF3-opt2, from the elastic constants"], "in_general": "The elastic constants, from strained cells in the ground state's own method, give the speeds and the Debye temperature. Cahill's model gives the conductivity of a glass, and Slack's formula a rough one for the crystal, with no scattering calculated and the anharmonicity guessed from Poisson's ratio. In our test on 51 measured crystals, with r²SCAN's elastic constants, Slack's was typically off by a factor of 2.6, either way. The ground state's own program gives the stresses. Our own scripts fit the elastic constants to them, and apply the published formulas."}, "values": {"longitudinal_sound_speed_of_a_polycrystal_in_km/s": 5.38, "shear_sound_speed_of_a_polycrystal_in_km/s": 1.51, "Debye_mean_of_the_sound_speeds_in_km/s": 1.72, "highest_sound_speed_in_any_direction_in_km/s": 5.41, "lowest_sound_speed_in_any_direction_in_km/s": 1.46, "acoustic_impedance_of_a_polycrystal_in_MRayl": 37.2, "Debye_temperature_from_the_elastic_constants_in_K": 215, "least_lattice_thermal_conductivity_at_300_K_by_Cahill's_model_in_W/(m_K)": 0.73, "lattice_thermal_conductivity_at_300_K_by_Slack's_formula_in_W/(m_K)": null}, "structure": {"cell": {"a": 4.745}, "sites": [["V", "6c", 0.25, 0, 0.5], ["Ga", "2a", 0, 0, 0]], "relaxed_in": "vdW-DF3-opt2", "starting_structure": "a calculated one from the Materials Project"}, "notes_on_the_results": {"notes": ["Sound, from the elastic constants by VASP's vdW-DF3-opt2: in a polycrystal 5.38 km/s lengthwise and 1.51 in shear, from a bulk modulus of 179 GPa, a shear modulus of 15.7 GPa and a density of 6.92 g/cm³. Its acoustic impedance is 37.2 MRayl.", "The three waves' speeds in km/s are 5.41, 1.46 and 1.46 along a. Over all directions they range from 1.46 to 5.41.", "Debye temperature: 215 K, from a mean speed of 1.72 km/s, which is over the single crystal's directions and weights the slowest waves most.", "Cahill's model gives 0.73 W/(m K) at 300 K for the conductivity that its lattice would have as a glass, which is roughly the least that it could have.", "In vdW-DF3-opt2 it is a metal, whose electrons carry and scatter heat, so Slack's estimate is left out."]}, "run_times": {"this_calculation": ["The learned potential PET-OMat, finite-difference Hessian to precondition DFT's relaxation, 2 runs (8 atoms): 8 to 10 s each on 4 vCPUs (Intel Xeon).", "VASP, vdW-DF3-opt2 relaxation in a fixed cell for the elastic constants, 2 runs (8 atoms, 14×14×14 k-mesh): 20 min (4 steps) and 35 min (5 steps) on 16 vCPUs.", "Together these used 15 vCPU-hours."]}}